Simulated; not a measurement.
{"step": "Ir(acac)(CO)2* + H* → Ir(CO)2* + Hacac*", "covered_by": "H*, 10 in the cell, or 5.5 a nm²", "abbreviations": {"Hacac": "acetylacetone (enol), C5H8O2", "acac": "acetylacetonate, C5H7O2"}, "face": "Ir(211)", "about": "Part of a network of reactions for the thermal atomic layer deposition of Ir on itself. The slab was cut from the crystal at rev-vdW-DF2's lattice (a = 3.859 Å), and is 8.5 Å thick, with its lowest 50% of atoms held. It has (111) terraces three atoms wide, between (100) steps. In rev-vdW-DF2's tests of this slab with Cl, CO and an adatom, a finer k-mesh than the energies' moved an energy of adsorption by up to 0.008 eV (0.4%), a wider cell (where the site was the same) by 0.009 eV (0.5%), and more held layers by 0.02 eV (1.2%), where the percentages are of those energies' mean size.", "method": "Plane-wave PAW DFT in our DFT code. rev-vdW-DF2 made the structures and vibrations, from starts that learned potentials proposed, and r²SCAN+rVV10, optB88-vdW and RPBE are single points on those structures. optB88-vdW is close kin to rev-vdW-DF2, so their agreement shows little. RPBE has no dispersion, so it binds large fragments too weakly, to the slab and to each other. A star marks what is adsorbed. Energies are electronic, with no zero-point energy unless they say so. PET-MAD ran with D3 dispersion. The slab is Ir120, with its lowest 60 atoms held, in a cell of 1.82 nm² by 27.5 Å, with a dipole correction. Its k-mesh is 2×2 shifted for structures and 2×2 shifted for energies, which are extrapolated from a Gaussian smearing of 0.2 eV. Each energy had a search for lower electronic states. rev-vdW-DF2's also tested for a magnet, and the other methods have spin only where it found one. In a bond or a structure the slab's atoms are marked (s) and the layer's (l), and z is from the slab's highest atom under the layer alone. Atoms count as bonded within 1.22 times the sum of their covalent radii plus 0.1 Å, and hollows of different stacking aren't told apart. Wavenumbers are with the slab held still, so by the reduced mass the stretch of a bond to one of its atoms is too low, by up to about half where that atom is much the lighter. The layer is held still too, so the stretch of a heavy atom's bond to one of its light atoms can be several times too low. The layer's copies are spectators, and whatever the equation names is added to them. Every structure has that same count, which stay whole on the slab but are arranged anew, and its energy is taken against the layer alone, as its own search arranged it, which needn't be the lowest way. What is added can squeeze the spectators into the rest of a small cell, which can cost more than on a wide face at this coverage. Only a metal atom that is added, bare or in a complex, may bond to spectators, and not if one of its ligands is their like. Any other bond to one counts as another species, and so as another step. Whether such a layer would form, or last at a process's temperature, isn't tested here. Each reactant and product is at its lowest found, in a cell of its own with the whole layer. But Ir(acac)(CO)2* was sought by landing the free molecule, so a lower form may lie behind a barrier. A path may pass through such a form, and the values still count from the given one.", "the_layer_alone_in_rev-vdW-DF2": {"copies_by_their_bonds": {"H to 2 Ir": 10}}, "search": "The learned potential PET-MAD began 32 scans, tried tops in 80 further arrangements of the spectators, and refined the lowest. Another search began from a low pose of Ir(acac)(CO)2* that DFT had relaxed. DFT tried only the lowest few paths, and a lower one may exist. Moves between sites, of the spectators too, are taken to be faster than the step.", "known_errors": ["Against 15 barriers of small molecules on Ru, Rh, Ir and NiAl, derived from measurements (three are those of functionals that match molecular beams, one of them RPBE), the mean absolute error was 0.41 eV (46% of the mean size) in rev-vdW-DF2, 0.50 (55%) in r²SCAN+rVV10, 0.35 (39%) in optB88-vdW and 0.16 (18%) in RPBE. On average rev-vdW-DF2 put the 7 from the gas 0.56 eV (77%) too low, the 5 splittings on the surface 0.29 eV (31%) too low and the 3 recombinations 0.28 eV (22%) too high. In rev-vdW-DF2, 29 differences between them of over 0.2 eV (0.87 on average) were 58% off, and 86% had the right sign. So rev-vdW-DF2 missed our pass mark (0.2 eV and 25%, with differences under 50% off and 85% right in sign). RPBE met it. Trends between faces are barely tested. No measured case had a halogen, a precursor or a large ligand, or was on Mo or a silicide.", "In all 26 whole reactions that were checked against tabulated enthalpies (of metal halides, carbonyls and RuO₄), all four methods put the way from the gaseous precursor to the film too far uphill, by a mean 1.6 to 1.9 eV a molecule (47% to 57% of the mean size). Their spread doesn't show this error, and how it's shared among the steps is unknown.", "That check is of clean faces. Among spectators only two values were checked, water's binding among O on Ru and CO's barrier to burning among O on Rh (with 0.44 of a layer, against the measured 0.5), and the mean absolute error was 0.18 eV (20% of the mean size) in rev-vdW-DF2, 0.33 (37%) in r²SCAN+rVV10, 0.18 (21%) in optB88-vdW and 0.27 (30%) in RPBE. These are too few for a pass.", "A lower arrangement may exist. A fragment that is no step's reactant has seldom had such a start.", "Of 161 random states and tops on covered faces, a search twice as long from another seed found one lower by over 0.1 eV for 29 (18%), by 1.12 eV at most, and only a higher one for 25. It found one for 1 of the 2 that had none.", "In 14 random cases with no spin in the narrower cells, VASP's r²SCAN+rVV10 gave the saddles' heights over their two ends within 0.008 eV of this program's on average (1.0% of their mean size), and 0.04 eV at worst."], "outcome": "The top is a saddle that was converged on DFT's forces, with a negative curvature along its mode. DFT relaxations from its two sides gave the structures before and after it. Those could stop at 0.05 eV/Å, so either may be a shelf and no true minimum. It's the highest point of a path of several stages, not all of which DFT followed.", "top_above_the_reactants_eV": {"covered": {"rev-vdW-DF2": 1.01, "r²SCAN+rVV10": 1.26, "optB88-vdW": 0.95, "RPBE": 0.76, "range": "0.50 eV, 50% of their mean size (0.31 eV without RPBE)"}, "clean": {"rev-vdW-DF2": 1.92, "r²SCAN+rVV10": 2.19, "optB88-vdW": 1.91, "RPBE": 1.91}}, "rates": {"about": "By transition-state theory, at kT/h over the highest in free energy of the top and the two sides, with no tunnelling, diffusion or count of equivalent paths. Where two fragments meet, a constant is per site, and is to be multiplied by both coverages. The adsorbate's atoms vibrate harmonically on a rigid slab, with imaginary modes and those under 50 cm⁻¹ raised to that, which understates the entropy of what is loosely bound. They leave out the layer's own vibrations and the entropy of its arrangements. The products apart have no energy here, so no rise to them is counted.", "°C": [200, 300, 400], "forward": {"rev-vdW-DF2_zero_point_change_to_the_top_eV": 0.08, "rev-vdW-DF2_prefactor_over_the_top_at_300_°C_per_s": "1.6e+13", "log10_rate_constant_per_s": {"rev-vdW-DF2": [1.5, 3.6, 5.1], "r²SCAN+rVV10": [-1.1, 1.4, 3.2], "optB88-vdW": [2.2, 4.1, 5.5], "RPBE": [4.2, 5.8, 6.9], "range": [5.3, 4.4, 3.7], "range_without_RPBE": [3.3, 2.7, 2.3]}}}, "in_rev-vdW-DF2": {"apart": {"Ir(acac)(CO)2*": "Ir to 5 Ir; O to 1 Ir; C to 1 Ir (×2)", "H*": "H to 2 Ir"}, "along_the_path": {"before": {"eV_against_the_top_on_the_structures_mesh": -0.47, "parting_Ir1–O15_Å": 2.16, "forming_O7–H20_Å": 1.02, "bonded": "Ir to 5 Ir; C to 1 Ir (×2)"}, "top": {"eV_against_the_top_on_the_structures_mesh": 0.0, "parting_Ir1–O15_Å": 3.07, "forming_O7–H20_Å": 1.0, "bonded": "Ir to 5 Ir; C to 1 Ir (×2)"}, "after": {"eV_against_the_top_on_the_structures_mesh": -0.14, "parting_Ir1–O15_Å": 3.78, "forming_O7–H20_Å": 1.0, "bonded": "Ir to 5 Ir; C to 1 Ir (×2)"}}, "at_the_top": {"bonds_to_the_slab_Å": {"Ir1–Ir(s)": [2.65, 2.69, 2.71, 2.76, 2.81], "C8–Ir(s)": [2.24], "C16–Ir(s)": [2.05]}, "own_bonds_Å": {"C2–C6": 1.49, "C6–O7": 1.32, "C6–C8": 1.42, "C8–C10": 1.51, "C10–C11": 1.51, "C10–O15": 1.23, "Ir1–C16": 2.01, "C16–O17": 1.19, "Ir1–C18": 1.87, "C18–O19": 1.16}, "bader_charge_e": 0.08, "bader_charges_e": {"Ir1": 0.3, "C2": 0.02, "C6": 0.62, "O7": -1.09, "C8": -0.13, "C10": 0.96, "C11": -0.01, "O15": -1.07, "C16": 0.78, "O17": -1.08, "C18": 0.97, "O19": -1.09}, "work_function_eV": {"the_layer_alone": 5.71, "with_it": 5.18}, "wavenumbers_cm-1": "72i 40 54 59 67 69 80 93 99 104 107 120 132 142 160 210 214 266 340 360 366 388 394 417 473 476 491 521 554 584 647 755 877 905 970 985 992 1002 1119 1178 1253 1326 1342 1359 1399 1410 1414 1424 1459 1639 1760 1984 2926 2943 2990 3004 3029 3048 3057 3062", "to_the_nearest_spectators_Å": ["H14–H(l) 2.24", "C16–H(l) 3.00", "H4–H(l) 3.02"], "structure_Å": "Ir1 0.00 0.00 0.83; C2 -4.83 -0.29 2.74; H3 -5.15 -0.24 3.80; H4 -5.74 -0.43 2.13; H5 -4.16 -1.15 2.62; C6 -4.16 0.99 2.40; O7 -5.01 2.00 2.27; C8 -2.75 1.12 2.31; H9 -2.25 0.20 2.64; C10 -1.95 2.29 2.86; C11 -2.64 3.36 3.67; H12 -3.26 2.91 4.46; H13 -1.87 4.01 4.12; H14 -3.30 3.98 3.05; O15 -0.73 2.25 2.78; C16 -0.86 -1.58 1.73; O17 -0.83 -2.17 2.76; C18 1.24 0.32 2.20; O19 1.96 0.49 3.09; H20 -4.57 2.78 1.81; Ir(s) 0.31 -1.27 -1.48; Ir(s) -0.26 1.43 -1.43; Ir(s) 2.16 0.52 -0.72; Ir(s) -2.53 0.98 0.09; Ir(s) -1.98 -1.75 0.03; H(l) -3.01 5.07 1.10; H(l) 0.27 -3.94 0.26; H(l) -8.31 -1.61 1.08"}}, "notes": ["Some of the clean face's values are from a cell of another width."], "doubts": ["Some of these results are doubtful; see the notes after them."], "notes_on_the_results": {"doubts": ["In rev-vdW-DF2 4 of 6 starts of Ir(acac)(CO)2* didn't stay as they were. The lowest of those became Ir(acac)(CO)* + CO*, 0.54 eV below the given state, which may be short-lived.", "The new bond has already formed in the minimum before this top. DFT didn't follow the way there, so the barrier may be too low."]}, "run_times": ["a search for a fragment's layers with the learned potential PET-MAD (163 atoms): 3,599 s on 16 vCPUs (AMD EPYC).", "anneals by molecular dynamics, and relaxations with a learned potential, and not DFT (130 atoms): 64 s on one shared H100.", "relaxations with a learned potential, and not DFT (130 atoms): 1 s on one shared H100.", "rev-vdW-DF2 relaxation of a slab in our DFT code, 4 runs (130 atoms): 131 to 173 s each on 16 vCPUs (AMD EPYC).", "rev-vdW-DF2 single point on a slab in our DFT code, with a search for lower electronic states, 4 runs (130 to 150 atoms): 123 to 1,329 s each on 16 vCPUs (AMD EPYC, Intel Xeon).", "a search for a fragment's poses with the learned potential PET-MAD (139 atoms): 2,344 s on 16 vCPUs (Intel Xeon).", "a search for a step's saddles with the learned potential PET-MAD, 3 runs (140 to 150 atoms): 3,330 to 6,598 s each on 16 vCPUs (AMD EPYC, Intel Xeon).", "a search for a fragment's poses among spectators with the learned potential PET-MAD (149 atoms): 1,600 s on 16 vCPUs (AMD EPYC).", "rev-vdW-DF2 search for a saddle and its ends in our DFT code, with the learned potential PET-MAD choosing the steps, 3 runs (150 atoms): 1,920 to 7,781 s each on 16 vCPUs (AMD EPYC, Intel Xeon).", "r²SCAN+rVV10 single point on a slab in our DFT code, with a search for lower electronic states, 2 runs (130 to 150 atoms): 235 to 889 s each on 16 vCPUs (AMD EPYC, Intel Xeon).", "optB88-vdW single point on a slab in our DFT code, with a search for lower electronic states, 2 runs (130 to 150 atoms): 80 to 240 s each on 16 vCPUs (AMD EPYC, Intel Xeon).", "RPBE single point on a slab in our DFT code, with a search for lower electronic states, 2 runs (130 to 150 atoms): 65 to 187 s each on 16 vCPUs (AMD EPYC, Intel Xeon).", "rev-vdW-DF2 force constants of an adsorbate by finite differences in our DFT code, 4 runs (150 atoms): 2,570 to 4,462 s each on 16 vCPUs (Intel Xeon)."]}